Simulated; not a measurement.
{"formula": "K3(HF)2(HSO4)(SO4)", "space_group": "C2", "property": "band gap", "method": {"name": "HSE06, without phonons or spin–orbit coupling, but for the values that name the coupling", "program": "dft"}, "notes": ["HSE06's band edges were sought on its k-mesh, at points where the ground state's bands lie at or near their edges, and where its own levels pointed to a narrower gap. So a place that symmetry doesn't fix is usually taken from those bands, and is only rough.", "Coordinates of k are in the reciprocal axes of the conventional cell."], "values": {"band_gap_eV": 7.55, "gap_type": "indirect, but nearly direct", "valence_top_at": "near k = (0.33, 0, −0.3)", "conduction_bottom_at": "Γ", "least_direct_gap_eV": 7.56, "least_direct_gap_at": "Γ", "band_gap_with_spin_orbit_eV": 7.55}, "structure": {"cell": {"a": 20.543, "b": 6.138, "c": 8.217, "beta": 109.89}, "sites": [["K", "2a", 0, 0, 0], ["K", "2b", 0, 0.227, 0.5], ["K", "4c", 0.16, 0.4495, 0.0707], ["K", "4c", 0.2283, 0.4575, 0.6632], ["H", "4c", 0.0061, 0.4783, 0.1759], ["H", "4c", 0.0816, 0.7635, 0.6523], ["H", "4c", 0.1335, 0.1098, 0.3646], ["S", "4c", 0.0996, 0.7257, 0.3572], ["S", "4c", 0.1524, 0.9511, 0.862], ["O", "4c", 0.0572, 0.6292, 0.1868], ["O", "4c", 0.0789, 0.8552, 0.7521], ["O", "4c", 0.0802, 0.9607, 0.3566], ["O", "4c", 0.0833, 0.6119, 0.4976], ["O", "4c", 0.1452, 0.9946, 0.0297], ["O", "4c", 0.163, 0.1478, 0.7754], ["O", "4c", 0.1729, 0.7065, 0.3778], ["O", "4c", 0.2032, 0.7803, 0.8703], ["F", "4c", 0.0298, 0.36, 0.8373], ["F", "4c", 0.1695, 0.2215, 0.3676]], "relaxed_in": "r²SCAN", "starting_structure": "a measured one from the Crystallography Open Database"}, "ground_state": {"method": "r²SCAN", "program": "dft", "energy_above_hull_meV_per_atom": 0, "band_gap_eV": 6.4, "magnetic_order": "none"}, "notes_on_the_results": {"notes": ["At their nearest, the two edges' k-points lie 0.23 Å⁻¹ apart.", "Spin–orbit coupling doesn't change the gap in r²SCAN on this structure, and so is taken not to change HSE06's."], "on_the_method": {"known_error": "In our tests on 19 crystals other than halides to which it gave over 6 eV, HSE06 missed the measured gap, mostly an edge of absorption, by 0.65 eV on average, and was usually too narrow."}}, "run_times": {"this_property": ["HSE06 single point with band energies (36 atoms, 15 k-points, bands at 6 k-points): 70 s on 16 vCPUs (AMD EPYC).", "r²SCAN+SOC single point with band energies (36 atoms, 24 k-points, with a search for the band edges over many further k-points): 2.1 min on 16 vCPUs (AMD EPYC).", "Together these used 53 vCPU-minutes.", "Of these, the runs added for a study of the band edges with spin–orbit coupling (methods run: r²SCAN+SOC) used 34 vCPU-minutes.", "A calculation may also rest on runs that weren't added for it."]}}